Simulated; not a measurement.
{"formula": "LiAgMnI4", "space_group": "I-4", "property": "phonon spectrum", "method": {"name": "harmonic phonons by finite displacements in r²SCAN+U+rVV10", "program": "The DFT code for the forces and phonopy 4.13 for the interpolation, with our own scripts for the force constants and sums", "known_error": "In our tests of r²SCAN on magnetic insulators, mostly with a U, the highest optical frequency at Γ, without any longitudinal shift, was typically 1% from the measured one and at worst 35% (17 crystals), and the entropy, which lacks the spins' part, up to 22% too low (4)."}, "notes": ["The force constants are from frozen waves at 4 distinct wavevectors, on a superlattice that is at least 12 Å across.", "The LO–TO splitting is from Born charges and ε∞ found by perturbation theory with PBEsol+U, on the crystal as relaxed in PBEsol+U, with a U of 3.9 eV on Mn, so the longitudinal modes and the highest frequency are less sure than the rest.", "The optical frequencies at Γ are without the shift of the longitudinal modes.", "The sums over the modes are given whether or not the crystal survives to each temperature, and leave out anharmonicity, thermal expansion and the spins' part.", "An instability between the calculated wavevectors could be missed, as could a weak one to a uniform strain.", "The Debye temperature is that of a Debye spectrum with the same mean frequency, and can lie far from the usual one, which rests on the sound waves.", "The dispersion's lines are in the reciprocal axes of the conventional cell, and run from Γ up to the wave that doubles the primitive cell. A point with * is interpolated, which is least sure for the lowest branches, and can make a real mode imaginary. At ζ = 0 the longitudinal modes have their shift for that direction.", "Wavevectors q are in the reciprocal axes of the conventional cell.", "The values leave out spin–orbit coupling.", "The remaining notes are on the crystal's structure and ground state.", "In our tests on five chlorides and bromides, the gap in r²SCAN with a U was up to 1.5 eV too narrow.", "With spin–orbit coupling a gap in r²SCAN+U+rVV10 is usually too narrow, so it needn't be nearer the real one than the gap without.", "r²SCAN+U+rVV10 can choose the wrong magnetic order, or give one to a crystal that really has none."], "caution": "The crystal's structure or ground state is in some doubt; see the notes after the results.", "values": {"has_imaginary_modes": false, "highest_frequency_cm-1": 318, "optical_frequencies_at_gamma_cm-1": [34, 34, 44, 50, 50, 55, 71, 96, 110, 110, 115, 118, 173, 189, 189, 284, 284, 305], "highest_longitudinal_frequency_at_gamma_cm-1": 316, "frequencies_at_zone_boundary_cm-1": {"q = (1/2, 1/2, 0)": [21, 24, 26, 30, 32, 33, 46, 48, 59, 73, 101, 101, 110, 117, 120, 175, 193, 194, 288, 291, 308], "q = (1/2, 0, 1/2)": [23, 26, 30, 32, 39, 43, 47, 50, 54, 71, 92, 106, 112, 114, 119, 173, 192, 196, 287, 295, 306], "q = (0, 0, 1)": [24, 24, 30, 35, 35, 42, 42, 47, 50, 65, 105, 106, 110, 110, 121, 188, 190, 190, 289, 289, 318]}, "dispersion_cm-1": {"(ζ, 0, 0)": {"ζ = 0": [0, 0, 0, 34, 34, 44, 50, 50, 55, 71, 96, 110, 113, 115, 118, 173, 189, 198, 284, 300, 305], "ζ = 1/4*": [15, 16, 25, 31, 36, 41, 49, 49, 55, 70, 94, 109, 113, 115, 119, 172, 190, 197, 285, 300, 303], "ζ = 1/2*": [23, 26, 28, 30, 40, 44, 48, 48, 53, 71, 92, 106, 112, 115, 119, 174, 192, 196, 287, 297, 304], "ζ = 3/4*": [26, 27, 29, 34, 36, 43, 44, 49, 50, 69, 98, 105, 111, 113, 120, 181, 191, 193, 288, 292, 311], "ζ = 1": [24, 24, 30, 35, 35, 42, 42, 47, 50, 65, 105, 106, 110, 110, 121, 188, 190, 190, 289, 289, 318]}, "(ζ, ζ, 0)": {"ζ = 0": [0, 0, 0, 34, 34, 44, 50, 50, 55, 71, 96, 110, 113, 115, 118, 173, 189, 198, 284, 300, 305], "ζ = 1/8*": [10, 14, 19, 33, 35, 42, 48, 50, 56, 70, 95, 109, 113, 115, 119, 172, 190, 198, 285, 299, 304], "ζ = 1/4*": [18, 26, 28, 31, 35, 39, 45, 50, 56, 70, 94, 107, 114, 115, 120, 173, 192, 196, 287, 296, 304], "ζ = 3/8*": [22, 24, 29, 30, 33, 37, 43, 50, 57, 72, 97, 104, 111, 116, 120, 174, 193, 195, 289, 292, 306], "ζ = 1/2": [21, 24, 26, 30, 32, 33, 46, 48, 59, 73, 101, 101, 110, 117, 120, 175, 193, 194, 288, 291, 308]}, "(0, 0, ζ)": {"ζ = 0": [0, 0, 0, 34, 34, 44, 50, 50, 57, 71, 96, 110, 110, 118, 118, 187, 189, 189, 284, 284, 316], "ζ = 1/4*": [8, 8, 15, 34, 34, 43, 49, 49, 55, 70, 97, 110, 110, 115, 120, 187, 189, 189, 285, 285, 317], "ζ = 1/2*": [16, 16, 27, 34, 34, 41, 47, 47, 53, 69, 99, 110, 110, 112, 121, 187, 190, 190, 286, 286, 317], "ζ = 3/4*": [22, 22, 30, 34, 34, 44, 44, 44, 50, 67, 102, 109, 110, 110, 121, 188, 190, 190, 288, 288, 317], "ζ = 1": [24, 24, 30, 35, 35, 42, 42, 47, 50, 65, 105, 106, 110, 110, 121, 188, 190, 190, 289, 289, 318]}}, "density_of_states": {"bin_width_cm-1": 20, "percent_of_modes": [2, 23, 18, 5, 5, 19, 1, 0, 4, 10, 0, 0, 0, 0, 10, 5]}, "mean_frequency_cm-1": 114, "mean_frequency_by_element_cm-1": {"Li": 286, "Ag": 68, "Mn": 152, "I": 73}, "debye_temperature_of_the_mean_frequency_K": 219, "widest_gap_cm-1": 86, "branch_groups": [{"branches": 10, "range_cm-1": [0, 75], "kinetic_energy_percent": {"I": 75, "Ag": 16}}, {"branches": 5, "range_cm-1": [92, 121], "kinetic_energy_percent": {"I": 72, "Ag": 27}}, {"branches": 3, "range_cm-1": [172, 198], "kinetic_energy_percent": {"Mn": 74, "I": 25}}, {"branches": 3, "range_cm-1": [284, 318], "kinetic_energy_percent": {"Li": 96}}], "zero_point_energy_meV_per_atom": 21.3, "vibrational_free_energy_meV_per_atom": {"50 K": 18, "100 K": 9, "200 K": -25, "298 K": -70, "600 K": -252, "1000 K": -553}, "vibrational_entropy_J_per_K_mol_atoms": {"50 K": 12.9, "100 K": 24.5, "200 K": 39.3, "298 K": 48.7, "600 K": 65.7, "1000 K": 78.4}, "isochoric_heat_capacity_J_per_K_mol_atoms": {"50 K": 13.8, "100 K": 19.3, "200 K": 23.0, "298 K": 24.0, "600 K": 24.7, "1000 K": 24.9}, "isochoric_specific_heat_at_298_K_J_per_g_K": 0.248, "mean_on_site_force_constant_N_per_m": {"Li": 34, "Ag": 41, "Mn": 89, "I": 58}, "rms_displacement_along_one_axis_at_298_K_Å": {"Li": 0.208, "Ag": 0.227, "Mn": 0.184, "I": 0.186}, "rms_displacement_along_one_axis_at_0_K_Å": {"Li": 0.101, "Ag": 0.06, "Mn": 0.058, "I": 0.052}, "rms_displacement_by_axis_at_298_K_Å": {"Li": {"c": 0.202, "perpendicular to c": 0.211}, "Ag": {"c": 0.227, "perpendicular to c": 0.227}, "Mn": {"c": 0.176, "perpendicular to c": 0.188}, "I": {"c": 0.187, "perpendicular to c": 0.185}}}, "structure": {"cell": {"a": 6.331, "c": 12.41}, "sites": [["Li", "2a", 0, 0, 0], ["Ag", "2b", 0, 0, 0.5], ["Mn", "2c", 0, 0.5, 0.25], ["I", "8g", 0.2513, 0.2359, 0.1329]], "relaxed_in": "r²SCAN+U+rVV10 (U = 1.7 eV on Mn)", "starting_structure": "a calculated one from the Alexandria database"}, "ground_state": {"method": "r²SCAN+U+rVV10", "program": "dft", "energy_above_hull_meV_per_atom": 33, "magnetic_order": "ferromagnetic", "kind_of_order_is_decided_in_this_method": false}, "notes_on_the_results": {"notes": ["The zone's boundary is listed only where a wave doubles the cell. The softest mode there has 62% of its kinetic energy on I and 30% on Ag. Ag moves furthest.", "The forces are those of its calculated ferromagnetic order at 0 K.", "The remaining notes are on the crystal's structure and ground state.", "The magnetic order is undecided, since the lowest states are too close to rank with confidence.", "The gap depends on the order: in r²SCAN+U+rVV10 and on the same k-points, another state, with opposed spins and no net moment, has a gap that is 0.27 eV wider."]}, "run_times": {"this_property": ["r²SCAN+U+rVV10 single point (7 atoms, 128 k-points, spin-polarised): 50 s on 4 vCPUs (Intel Xeon).", "r²SCAN+U+rVV10 single point, 50 runs (spin-polarised): from 12 s (7 atoms, 128 k-points) to 1.7 min (14 atoms, 64 k-points) on 16 vCPUs, summing to 30 min.", "PBEsol+U single point (7 atoms, 36 k-points, spin-polarised): 9 s on 4 vCPUs (Intel Xeon).", "PBEsol+U relaxation (7 atoms, 36 k-points, spin-polarised, 5 steps): 25 s on 4 vCPUs (Intel Xeon).", "PBEsol+U relaxation (7 atoms, 144 k-points, spin-polarised, 4 steps): 8 s on 16 vCPUs (AMD EPYC).", "PBEsol+U single point with band energies, 2 runs (7 atoms, 144 k-points, spin-polarised): 23 s (bands at 3 k-points) and 40 s (bands at 49 k-points) on 4 vCPUs (Intel Xeon).", "PBEsol+U DFPT permittivity and Born charges with their ground state (7 atoms, 75 k-points, further k-points of its own for the field's response, spin-polarised): 24 s on 16 vCPUs (AMD EPYC).", "phonopy, phonon spectrum and thermal properties from given force constants (7 atoms): 2 s on 4 vCPUs (Intel Xeon).", "phonopy, phonon density of states from given force constants (7 atoms): 1 s on 4 vCPUs (Intel Xeon).", "phonopy, phonon dispersion from given force constants (7 atoms): 2 s on 4 vCPUs (Intel Xeon).", "Together these used 8.3 vCPU-hours."]}}